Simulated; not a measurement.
{"formula": "Ni5O8", "space_group": "R-3m", "property": "phonon spectrum", "method": {"name": "harmonic phonons by finite displacements in r²SCAN+U", "program": "The DFT code for the forces and phonopy 4.13 for the interpolation, with our own scripts for the force constants and sums", "known_error": "In our tests of r²SCAN on magnetic insulators, mostly with a U, the highest optical frequency at Γ, without any longitudinal shift, was typically 1% from the measured one and at worst 35% (17 crystals), and the entropy, which lacks the spins' part, up to 22% too low (4)."}, "notes": ["The force constants are from frozen waves at 4 distinct wavevectors, on a superlattice that is at least 11 Å across.", "The LO–TO splitting is from Born charges and ε∞ found by perturbation theory with PBEsol+U, on the crystal as relaxed in PBEsol+U, with a U of 6.2 eV on Ni, so the longitudinal modes and the highest frequency are less sure than the rest.", "The optical frequencies at Γ are without the shift of the longitudinal modes.", "The sums over the modes are given whether or not the crystal survives to each temperature, and leave out anharmonicity, thermal expansion and the spins' part.", "The forces are those of its calculated ferrimagnetic order at 0 K.", "An instability between the calculated wavevectors could be missed, as could a weak one to a uniform strain.", "The Debye temperature is that of a Debye spectrum with the same mean frequency, and can lie far from the usual one, which rests on the sound waves.", "The dispersion's lines are in the reciprocal axes of the conventional cell, and run from Γ up to the wave that doubles the primitive cell. A point with * is interpolated, which is least sure for the lowest branches, and can make a real mode imaginary. At ζ = 0 the longitudinal modes have their shift for that direction.", "Wavevectors q are in the reciprocal axes of the conventional cell.", "The remaining notes are on the crystal's structure and ground state.", "In our tests on oxides of divalent Mn or Ni, the gap in r²SCAN with a U was mostly too narrow, by up to 1.8 eV.", "r²SCAN+U can choose the wrong magnetic order, or give one to a crystal that really has none."], "structure": {"cell": {"a": 5.65, "c": 14.461}, "sites": [["Ni", "3a", 0, 0, 0], ["Ni", "3b", 0, 0, 0.5], ["Ni", "9d", 0.5, 0, 0.5], ["O", "6c", 0, 0, 0.2322], ["O", "18h", 0.1537, 0.8463, 0.0973]], "relaxed_in": "r²SCAN+U (U = 2.4 eV on Ni)", "starting_structure": "a calculated one, made by putting other elements into a structure from the Materials Project or the Crystallography Open Database and relaxing it with the learned potential PET-OMat"}, "values": {"has_imaginary_modes": false, "highest_frequency_cm-1": 678, "optical_frequencies_at_gamma_cm-1": [181, 185, 185, 262, 262, 264, 286, 294, 294, 396, 396, 404, 404, 452, 455, 469, 469, 502, 515, 515, 535, 535, 552, 552, 559, 559, 559, 577, 583, 583, 594, 614, 624, 639, 639, 660], "highest_longitudinal_frequency_at_gamma_cm-1": 671, "frequencies_at_zone_boundary_cm-1": {"q = (0, 0, 3/2)": [68, 68, 133, 184, 188, 188, 254, 254, 258, 287, 291, 291, 394, 394, 426, 426, 447, 460, 474, 474, 513, 525, 525, 532, 532, 538, 538, 551, 558, 558, 581, 581, 591, 592, 615, 623, 632, 632, 678], "q = (0, 1/2, 1)": [90, 154, 164, 165, 189, 209, 223, 249, 254, 260, 290, 318, 319, 328, 409, 448, 451, 487, 511, 517, 527, 529, 537, 538, 540, 541, 550, 570, 572, 581, 581, 582, 594, 600, 604, 607, 620, 628, 652], "q = (1/2, 0, 1/2)": [108, 139, 143, 183, 184, 194, 202, 251, 265, 277, 294, 308, 315, 323, 414, 434, 466, 487, 503, 519, 520, 530, 532, 537, 544, 548, 552, 561, 568, 579, 592, 593, 593, 594, 604, 605, 613, 643, 668]}, "dispersion_cm-1": {"(ζ, 0, 0)": {"ζ = 0": [0, 0, 0, 181, 185, 186, 262, 262, 264, 286, 294, 295, 396, 399, 404, 404, 452, 455, 469, 469, 502, 515, 515, 535, 540, 552, 555, 559, 559, 577, 583, 583, 594, 614, 621, 624, 639, 660, 662], "ζ = 3/4*": [99, 102, 148, 173, 176, 201, 230, 233, 276, 276, 284, 295, 363, 365, 423, 428, 443, 477, 494, 499, 520, 523, 532, 533, 536, 545, 551, 554, 565, 569, 584, 585, 598, 601, 613, 615, 616, 642, 662], "ζ = 3/2": [90, 154, 164, 165, 189, 209, 223, 249, 254, 260, 290, 318, 319, 328, 409, 448, 451, 487, 511, 517, 527, 529, 537, 538, 540, 541, 550, 570, 572, 581, 581, 582, 594, 600, 604, 607, 620, 628, 652]}, "(ζ, ζ, 0)": {"ζ = 0": [0, 0, 0, 181, 185, 186, 262, 262, 264, 286, 294, 295, 396, 399, 404, 404, 452, 455, 469, 469, 502, 515, 515, 535, 540, 552, 555, 559, 559, 577, 583, 583, 594, 614, 621, 624, 639, 660, 662], "ζ = 1/3*": [110, 142, 161, 177, 183, 222, 231, 231, 256, 275, 280, 284, 310, 372, 374, 444, 476, 480, 515, 515, 516, 530, 533, 538, 546, 550, 562, 567, 570, 575, 581, 596, 597, 598, 607, 613, 615, 627, 645], "ζ = 1/2": [90, 154, 164, 165, 189, 209, 223, 249, 254, 260, 290, 318, 319, 328, 409, 448, 451, 487, 511, 517, 527, 529, 537, 538, 540, 541, 550, 570, 572, 581, 581, 582, 594, 600, 604, 607, 620, 628, 652]}, "(0, 0, ζ)": {"ζ = 0": [0, 0, 0, 181, 185, 185, 262, 262, 264, 294, 294, 310, 396, 396, 404, 404, 455, 459, 469, 469, 502, 515, 515, 535, 535, 552, 552, 559, 559, 559, 583, 583, 588, 594, 617, 624, 639, 639, 671], "ζ = 3/4*": [47, 47, 90, 182, 186, 186, 258, 258, 261, 292, 292, 300, 395, 395, 415, 415, 452, 458, 472, 472, 507, 519, 519, 534, 534, 546, 546, 555, 557, 557, 582, 582, 589, 593, 615, 625, 636, 636, 675], "ζ = 3/2": [68, 68, 133, 184, 188, 188, 254, 254, 258, 287, 291, 291, 394, 394, 426, 426, 447, 460, 474, 474, 513, 525, 525, 532, 532, 538, 538, 551, 558, 558, 581, 581, 591, 592, 615, 623, 632, 632, 678]}}, "density_of_states": {"bin_width_cm-1": 40, "percent_of_modes": [0, 1, 3, 3, 7, 4, 7, 6, 3, 2, 4, 4, 8, 18, 15, 11, 3]}, "mean_frequency_cm-1": 435, "mean_frequency_by_element_cm-1": {"Ni": 319, "O": 507}, "debye_temperature_of_the_mean_frequency_K": 834, "widest_gap_cm-1": 0, "zero_point_energy_meV_per_atom": 80.8, "vibrational_free_energy_meV_per_atom": {"50 K": 81, "100 K": 80, "200 K": 75, "298 K": 64, "600 K": -3, "1000 K": -145}, "vibrational_entropy_J_per_K_mol_atoms": {"50 K": 0.5, "100 K": 2.3, "200 K": 7.8, "298 K": 13.7, "600 K": 27.9, "1000 K": 39.9}, "isochoric_heat_capacity_J_per_K_mol_atoms": {"50 K": 1.2, "100 K": 4.6, "200 K": 12.2, "298 K": 17.2, "600 K": 22.6, "1000 K": 24.0}, "isochoric_specific_heat_at_298_K_J_per_g_K": 0.531, "mean_on_site_force_constant_N_per_m": {"Ni": 444, "O": 257}, "rms_displacement_along_one_axis_at_298_K_Å": {"Ni": 0.059, "O": 0.068}, "rms_displacement_along_one_axis_at_0_K_Å": {"Ni": 0.035, "O": 0.049}, "rms_displacement_by_axis_at_298_K_Å": {"Ni": {"c": 0.068, "perpendicular to c": 0.055}, "O": {"c": 0.073, "perpendicular to c": 0.065}}}, "ground_state": {"method": "r²SCAN+U", "program": "dft", "energy_above_hull_meV_per_atom": 59, "magnetic_order": "ferrimagnetic"}, "notes_on_the_results": {"notes": ["The zone's boundary is listed only where a wave doubles the cell. The softest mode there has 66% of its kinetic energy on Ni and 34% on O, and moves the atoms mostly perpendicular to c.", "The spectrum has no gap wider than 6 cm⁻¹.", "The remaining notes are on the crystal's structure and ground state.", "Its opposed Ni moments are equal, as in an antiferromagnet, and it counts as ferrimagnetic only because no symmetry relates their sites."]}, "run_times": {"this_property": ["r²SCAN+U single point (13 atoms, 6×6×6 k-mesh, spin-polarised): 23 s on 4 vCPUs (AMD EPYC).", "r²SCAN+U single point, 45 runs (spin-polarised): from 15 s (13 atoms, 6×6×6 k-mesh) to 62 s (26 atoms, 108 k-points) on 16 vCPUs (AMD EPYC), summing to 29 min.", "PBEsol+U single point, 2 runs (13 atoms, spin-polarised): 4 s (4×4×4 k-mesh) and 10 s (7×7×7 k-mesh) on 4 vCPUs (Intel Xeon 6975P-C).", "PBEsol+U relaxation (13 atoms, 5×5×5 k-mesh, spin-polarised, 5 steps): 16 s on 4 vCPUs (Intel Xeon Platinum 8488C).", "PBEsol+U single point with band energies, 2 runs (13 atoms, 7×7×7 k-mesh, spin-polarised): 13 s (bands at 24 k-points) and 16 s (bands at 63 k-points) on 4 vCPUs (Intel Xeon 6975P-C).", "PBEsol+U DFPT permittivity and Born charges with their ground state (13 atoms, 6×6×6 k-mesh, 6×6×6 k-mesh for the field's response in a reduced basis, spin-polarised): 1.7 min on 16 vCPUs (AMD EPYC).", "phonopy, phonon spectrum and thermal properties from given force constants (13 atoms): 4 s on 4 vCPUs (AMD EPYC).", "phonopy, phonon density of states from given force constants (13 atoms): 3 s on 4 vCPUs (AMD EPYC).", "phonopy, phonon dispersion from given force constants (13 atoms): 1 s on 4 vCPUs (AMD EPYC).", "Together these used 8.3 vCPU-hours."]}}